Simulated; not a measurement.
{"formula": "La3FeInS7", "space_group": "P6_3", "property": "magnetic ordering temperature, exchange couplings and magnons", "method": {"name": "r²SCAN linear response, with a classical Monte Carlo", "program": "The DFT code and UppASD 6.0.2"}, "notes": ["These values belong to the calculated collinear order, which may well not be the real one, and another order would have others.", "The spins are turned slightly, with all the electrons free to relax, and the energy is mapped on E = −Σ J e·e over pairs of unit vectors, so a positive J favours parallel spins.", "The magnons are from linear spin-wave theory without anisotropy.", "The Curie–Weiss temperature is much rougher than an ordering temperature, and can have the wrong sign where couplings compete.", "A coupling's neighbours are the number of such pairs that an atom of its first site has, on average.", "With the same couplings, quantum spins S would have mean-field and Curie–Weiss temperatures (S + 1)/S times as large as these classical ones.", "The remaining notes are on the crystal's structure and ground state.", "r²SCAN can choose the wrong magnetic order, or give one to a crystal that really has none."], "caution": "Some of these results are doubtful; see the notes after them.", "values": {"neel_temperature_K": null, "mean_field_temperature_K": 198, "curie_weiss_temperature_K": -201, "model_keeps_the_order": true, "magnon_bandwidth_meV": 26, "fastest_magnon_speed_km_per_s": 13, "slowest_magnon_speed_km_per_s": 0.56, "mean_spins_with_what_they_induce_μB": {"Fe": 3.93}, "chief_couplings": [{"pair": "Fe–Fe", "distance_Å": 3.17, "neighbours": 2, "spins": "opposed", "J_meV": -25.6}, {"pair": "Fe–Fe", "distance_Å": 6.34, "neighbours": 2, "spins": "parallel", "J_meV": -0.16}, {"pair": "Fe–Fe", "distance_Å": 9.51, "neighbours": 2, "spins": "opposed", "J_meV": -0.21}, {"pair": "Fe–Fe", "distance_Å": 10.66, "neighbours": 12, "spins": "opposed", "J_meV": -0.02}]}, "structure": {"cell": {"a": 10.179, "c": 6.337}, "sites": [["La", "6c", 0.1497, 0.3737, 0], ["Fe", "2a", 0, 0, 0.3109], ["In", "2b", "1/3", "2/3", 0.4275], ["S", "2b", "1/3", "2/3", 0.8067], ["S", "6c", 0.0829, 0.5683, 0.2613], ["S", "6c", 0.0939, 0.2268, 0.5722]], "relaxed_in": "r²SCAN", "starting_structure": "a measured one from the Crystallography Open Database"}, "ground_state": {"method": "r²SCAN", "program": "dft", "energy_above_hull_meV_per_atom": 13, "magnetic_order": "antiferromagnetic", "kind_of_order_is_decided_in_this_method": false}, "notes_on_the_results": {"notes": ["In this calculation it is an insulator.", "All of one atom's couplings add up to: Fe +51.2 meV. In such a sum each counts as positive where it favours this order. The model fades them out between 7 and 14 Å, and each sum is of the faded ones, though the chief couplings are given whole. In the model, parallel spins lie 52 meV per spin above this order, with the structure held.", "In the model this order is stable against every small turn, so no spiral, canting or other order lies lower.", "In a classical Monte Carlo (UppASD) it orders at 10.0 K, against 198 K in mean field. Its couplings of over a twentieth of the strongest join the spins only into chains. The Monte Carlo's figure then rests on what little holds the order together, and on the shape of the sample that was simulated, so it isn't given as a value. Whether and where the real crystal orders would also depend on quantum fluctuations and on the anisotropy, which is left out.", "The response is on a k-mesh of 30 points, with a smearing of 0.05 eV.", "For Cr, Mn, Fe and Ni, r²SCAN's couplings are usually too strong (judging by Alaei et al., arXiv:2504.15764). Classical spins order too low, which partly hides that in the temperature.", "The remaining notes are on the crystal's structure and ground state.", "The magnetic order is undecided, since the states that were compared may fill their orbitals differently.", "A distortion to a lower symmetry strains the crystal by up to 0.6% and shifts atoms by up to 0.04 Å, which is averaged out in the structure that is given.", "Without a U, the gap in r²SCAN of a compound with moments on an open d shell can be several times too narrow."]}, "run_times": {"this_property": ["r²SCAN single point (48 atoms, 18 k-points, spin-polarised, light settings): 47 s on 16 vCPUs (Intel Xeon).", "r²SCAN single point with exchange couplings (48 atoms, 30 k-points, spin-polarised): 4.4 min on 60 vCPUs (Intel Xeon).", "UppASD, classical Heisenberg Monte Carlo temperature scan with the model's ground state and spin waves (4 spins and 100 couplings per cell, supercells of some thousands of spins): 2.3 min on 2 vCPUs (AMD EPYC).", "Together these used 4.7 vCPU-hours."]}}